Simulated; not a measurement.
{"formula": "Li2BeF4", "space_group": "R-3", "property": "relaxed structure and ground state", "method": {"name": "r²SCAN+D3", "program": "dft", "in_general": "The crystal is relaxed with density functional theory in a plane-wave PAW code, using r²SCAN+D3, with spin. That is r²SCAN, a meta-GGA functional, with the D3(BJ) correction for dispersion forces. DFT starts from a learned potential's guess (PET-MAD or PET-OMat) where that lies near the starting structure, and from the starting structure too where the guess goes far. A few collinear magnetic orders are tried wherever a moment survives, and the relaxation keeps the starting symmetry unless such an order lowers it. All this is at 0 K, for perfectly ordered crystals, without zero-point energy, spin–orbit coupling or a Hubbard U. D3 adds an attraction between pairs of atoms, whose strength goes by their elements and their numbers of neighbours. It is used with Becke–Johnson damping and without its three-body term. D4 has one, but its pair terms differ too, since they depend on charges and have other fitted numbers. In the binding between layers, chains or molecules, that difference outweighed the triples in about half of 38 crystals that we compared. For some elements the pairs' strength can change abruptly with the number of neighbours, which put steps of up to 75 meV per atom in the energies of their measured crystals as we scaled the cells. Such steps turned up with Cr, Mn, Fe, Co, Ni, Ge, Mo, Tc, Ru, Pd, In, Sn, W, Re, Tl and Pb, though seldom with some of them."}, "values": {"volume_Å3_per_atom": 10.54, "density_g_per_cm3": 2.23, "formation_energy_eV_per_atom": -3.337, "band_gap_eV": 8.65, "least_direct_gap_eV": 8.65, "magnetic_order": "none"}, "structure": {"cell": {"a": 13.183, "c": 8.821}, "sites": [["Li", "18f", 0.018, 0.2078, 0.0853], ["Li", "18f", 0.0212, 0.2153, 0.4186], ["Be", "18f", 0.0164, 0.2127, 0.7503], ["F", "18f", 0.0064, 0.3247, 0.7517], ["F", "18f", 0.0765, 0.204, 0.8965], ["F", "18f", 0.0837, 0.2107, 0.6063], ["F", "18f", 0.1059, 0.2161, 0.2529]], "relaxed_in": "r²SCAN+D3", "starting_structure": "a measured one from the Crystallography Open Database", "before_relaxation": {"space_group": "R-3", "cell": {"a": 13.29, "c": 8.91}, "sites": [["Li", "18f", 0.0163, 0.2073, 0.0849], ["Li", "18f", 0.0215, 0.2154, 0.4184], ["Be", "18f", 0.0155, 0.2117, 0.7507], ["F", "18f", 0.0059, 0.3232, 0.7514], ["F", "18f", 0.075, 0.2035, 0.8959], ["F", "18f", 0.0818, 0.2092, 0.6077], ["F", "18f", 0.1058, 0.2163, 0.2519]]}}, "measured": ["Measured at an unlisted temperature: a = 13.290 Å and c = 8.910 Å (Burns and Gordon, Acta Crystallographica 20, 135, 1966; COD 2310361). The relaxed volume is 2.6% smaller. In the measured cell, the relaxed fractional coordinates put every atom within 0.03 Å of its measured place."], "notes_on_the_results": {"notes": ["Relaxed Li₂BeF₄: space group R-3, 42 atoms in the primitive cell, 10.54 Å³ per atom, 2.23 g/cm³", "Neighbours: Li1 and Li2 have 4 F at 1.83 to 1.87 Å [LiF₄ tetrahedron, angles 103 to 118°]. Be has 4 F (2 at 1.55 and 2 at 1.56 Å) [BeF₄ tetrahedron]. F1, F2, F3 and F4 have 1 Be at 1.55 to 1.56 Å and 2 Li at 1.83 to 1.87 Å. The shortest Li–Be distance is 2.93 Å, Li–Li 2.94 Å and Be–Be 3.92 Å.", "Formation energy: −3.337 eV per atom, from bcc Li (space group Im-3m), hcp Be (space group P6_3/mmc) and F₂ molecules.", "Magnetism: no moments survive from a start with parallel spins.", "Band gap (r²SCAN+D3): 8.65 eV, direct, at Γ. The valence bands are as high at a point near k = (0.07, 0, 0.27), to within 0.01 eV. Here k is in the reciprocal axes of the conventional cell."]}, "run_times": {"this_calculation": ["The learned potential PET-MAD, first guess at the structure, which DFT may not use (42 atoms): 11 s on 4 vCPUs (AMD EPYC).", "r²SCAN+D3 single point, 2 runs (42 atoms): 7 s (3×3×3 k-mesh, spin-polarised) and 9 s (5×5×5 k-mesh) on 16 vCPUs (AMD EPYC).", "r²SCAN+D3 relaxation (42 atoms, 3×3×3 k-mesh, 5 steps): 6 s on 16 vCPUs (AMD EPYC).", "r²SCAN+D3 single point with band energies, 2 runs (42 atoms, 3×3×3 k-mesh): 8 s (bands at 22 k-points) and 10 s (bands at 47 k-points) on 16 vCPUs (AMD EPYC).", "s-dftd3, D3 dispersion energies at several volumes (42 atoms): 2 s on 4 vCPUs (AMD EPYC).", "Together these used 12 vCPU-minutes."]}}